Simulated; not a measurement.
{"formula": "MnNbPdSe4", "space_group": "Cm", "property": "altermagnetism and spin splitting", "method": {"name": "r²SCAN", "program": "dft", "known_error": "Its classing of a given order agreed with a second analysis for all 137 antiferromagnets in our tests, so it is as sure as the calculated order and structure."}, "notes": ["These values belong to the calculated collinear order, which may well not be the real one, and another order would have others.", "The remaining notes are on the crystal's structure and ground state.", "Without a U, r²SCAN can turn an insulating sulfide or selenide with moments into a metal, as r²SCAN did GaV₄S₈ in our tests, though most such metals had no gap in HSE06 either.", "r²SCAN can give a metal moments that are too large, or that the real one lacks, and can choose the wrong order."], "caution": "The crystal's structure or ground state is in some doubt; see the notes after the results.", "values": {"is_altermagnet": false, "largest_spin_moment_within_a_sphere_μB": 4.15}, "structure": {"cell": {"a": 13.757, "b": 3.532, "c": 6.754, "beta": 116.57}, "sites": [["Mn", "2a", 0, 0, 0], ["Pd", "2a", 0.2258, 0, 0.1184], ["Nb", "2a", 0.7455, 0, 0.7857], ["Se", "2a", 0.0959, 0, 0.7038], ["Se", "2a", 0.3648, 0, 0.7018], ["Se", "2a", 0.6354, 0, 0.2719], ["Se", "2a", 0.8709, 0, 0.1914]], "relaxed_in": "r²SCAN", "starting_structure": "a calculated one from the Open Quantum Materials Database"}, "ground_state": {"method": "r²SCAN", "program": "dft", "energy_above_hull_meV_per_atom": 118, "magnetic_order": "antiferromagnetic"}, "notes_on_the_results": {"notes": ["In the calculated order, spins are opposed in all of the Mn–Mn pairs at 3.53 Å. The real crystal's pattern can be another.", "It isn't an altermagnet, since a translation takes one spin's atoms to the other's, which makes the two spins' bands the same at every k-point. None of the orders that were searched is one.", "The remaining notes are on the crystal's structure and ground state.", "In its magnetic order, a distortion shifts atoms by up to 0.01 Å, which is averaged out in the structure that is given."]}}